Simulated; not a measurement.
{"series": "SiF* + H* → HF* + Si*, on the clean faces of conductors", "what_changes": "the face", "about": "These values are gathered from the members' own records, and the series may have further members that aren't given here. A pair of members is compared in the methods that have both. The methods disagree on it if two put it in opposite orders, each by more than any stated margin, and it's otherwise too close to tell if one is within that margin. Signs are counted likewise. A percentage is null where the mean size is within the margin. Agreement between methods doesn't show that they're right.", "quantities": [{"quantity": "the reaction's energy, in eV", "methods_and_checks": ["Plane-wave PAW DFT. rev-vdW-DF2 made the structures and vibrations, from starts that learned potentials proposed, and r²SCAN+rVV10, optB88-vdW and RPBE are single points on those structures. optB88-vdW is close kin to rev-vdW-DF2, so their agreement shows little, and RPBE has no dispersion, so it binds large fragments too weakly. A star marks what is adsorbed. Each fragment is alone in its cell on a clean face, where a film that grows is crowded and rough. Energies are electronic, with no zero-point energy unless they say so. Against 9 binding energies of H, O and small molecules on Ru, Rh and Ir, derived from measurements, the mean absolute error was 0.33 eV (29% of the mean size) in rev-vdW-DF2, 0.49 (43%) in r²SCAN+rVV10, 0.33 (29%) in optB88-vdW and 0.29 (25%) in RPBE. In rev-vdW-DF2, all of them were too strong. RPBE's error is mostly that of NH₃ and two alkanes, which it binds too weakly or not at all. In rev-vdW-DF2, 7 differences between them of over 0.2 eV (0.61 on average) were 25% off, and 100% had the right sign. So rev-vdW-DF2 missed our pass mark (0.2 eV and 25%, with differences under 50% off and 85% right in sign). Trends between faces are barely tested. No measured case had a halogen, a precursor or a large ligand, or was on Mo or a compound."], "members": [{"member": "C49-TiSi₂(021)", "rev-vdW-DF2": 1.73, "r²SCAN+rVV10": 1.92, "optB88-vdW": 1.67, "RPBE": 1.57}, {"member": "C54-TiSi₂(111)", "note": "Si* moves an atom of the slab by 0.77 Å, so it doesn't simply lie on the face as that was cut.", "rev-vdW-DF2": 1.3, "r²SCAN+rVV10": 1.35, "optB88-vdW": 1.27, "RPBE": 1.02}, {"member": "C54-TiSi₂(131)", "rev-vdW-DF2": 0.55, "r²SCAN+rVV10": 0.61, "optB88-vdW": 0.59, "RPBE": 0.5}, {"member": "CoSi(100)", "rev-vdW-DF2": 1.18, "r²SCAN+rVV10": 1.31, "optB88-vdW": 1.2, "RPBE": 1.08}, {"member": "CoSi₂(110)", "rev-vdW-DF2": 1.81, "r²SCAN+rVV10": 2.13, "optB88-vdW": 1.71, "RPBE": 1.68}, {"member": "CoSi₂(111)", "rev-vdW-DF2": 1.58, "r²SCAN+rVV10": 2.06, "optB88-vdW": 1.55, "RPBE": 1.52}, {"member": "CsCl-type RuSi(110)", "rev-vdW-DF2": 1.78, "r²SCAN+rVV10": 2.02, "optB88-vdW": 1.77, "RPBE": 1.64}, {"member": "HfSi(210)", "rev-vdW-DF2": 0.75, "r²SCAN+rVV10": 0.64, "optB88-vdW": 0.87, "RPBE": 0.55}, {"member": "Ir(100)", "rev-vdW-DF2": 2.15, "r²SCAN+rVV10": 2.42, "optB88-vdW": 2.15, "RPBE": 2.02}, {"member": "Ir(111)", "rev-vdW-DF2": 2.05, "r²SCAN+rVV10": 2.34, "optB88-vdW": 2.04, "RPBE": 1.92}, {"member": "Ir(211)", "rev-vdW-DF2": 2.07, "r²SCAN+rVV10": 2.34, "optB88-vdW": 2.06, "RPBE": 2.01}, {"member": "IrSi(011)", "rev-vdW-DF2": 1.47, "r²SCAN+rVV10": 1.74, "optB88-vdW": 1.46, "RPBE": 1.39}, {"member": "MnP-type RhSi(011)", "rev-vdW-DF2": 1.26, "r²SCAN+rVV10": 1.43, "optB88-vdW": 1.31, "RPBE": 1.22}, {"member": "Mo(110)", "rev-vdW-DF2": 1.89, "r²SCAN+rVV10": 2.04, "optB88-vdW": 1.91, "RPBE": 1.9}, {"member": "Mo(111)", "rev-vdW-DF2": 1.03, "r²SCAN+rVV10": 1.07, "optB88-vdW": 1.09, "RPBE": 1.03}, {"member": "Mo(321)", "rev-vdW-DF2": 1.41, "r²SCAN+rVV10": 1.52, "optB88-vdW": 1.47, "RPBE": 1.44}, {"member": "Mo₃Si(110)", "rev-vdW-DF2": 0.96, "r²SCAN+rVV10": 1.06, "optB88-vdW": 1.01, "RPBE": 0.91}, {"member": "Mo₅Si₃(110)", "rev-vdW-DF2": 1.98, "r²SCAN+rVV10": 2.14, "optB88-vdW": 2.07, "RPBE": 1.75}, {"member": "NbSi₂(10-12)", "rev-vdW-DF2": 1.8, "r²SCAN+rVV10": 1.98, "optB88-vdW": 1.72, "RPBE": 1.6}, {"member": "NiSi(010)", "rev-vdW-DF2": 1.84, "r²SCAN+rVV10": 2.03, "optB88-vdW": 1.92, "RPBE": 1.76}, {"member": "NiSi(111)", "rev-vdW-DF2": 1.73, "r²SCAN+rVV10": 1.97, "optB88-vdW": 1.8, "RPBE": 1.65}, {"member": "NiSi₂(111)", "rev-vdW-DF2": 1.0, "r²SCAN+rVV10": 1.23, "optB88-vdW": 1.05, "RPBE": 0.83}, {"member": "Pt(111)", "rev-vdW-DF2": 1.97, "r²SCAN+rVV10": 2.29, "optB88-vdW": 1.92, "RPBE": 1.81}, {"member": "PtSi(011)", "rev-vdW-DF2": 1.94, "r²SCAN+rVV10": 2.09, "optB88-vdW": 2.0, "RPBE": 1.79}, {"member": "Rh(100)", "rev-vdW-DF2": 1.88, "r²SCAN+rVV10": 2.06, "optB88-vdW": 1.89, "RPBE": 1.78}, {"member": "Rh(111)", "rev-vdW-DF2": 1.98, "r²SCAN+rVV10": 2.21, "optB88-vdW": 1.96, "RPBE": 1.85}, {"member": "Rh(211)", "rev-vdW-DF2": 1.65, "r²SCAN+rVV10": 1.84, "optB88-vdW": 1.65, "RPBE": 1.56}, {"member": "Ru(0001)", "rev-vdW-DF2": 2.05, "r²SCAN+rVV10": 2.19, "optB88-vdW": 2.02, "RPBE": 2.03}, {"member": "TaSi₂(10-12)", "rev-vdW-DF2": 1.57, "r²SCAN+rVV10": 1.8, "optB88-vdW": 1.49, "RPBE": 1.3}, {"member": "Ti₅Si₃(0001)", "note": "SiF* has no spin in r²SCAN+rVV10, which would make the slab a stronger magnet. Its energy includes rev-vdW-DF2's change with spin less the clean slab's, of -0.02 eV. SiF* had the program's warning on its electronic state: unconfirmed state. H* has no spin in r²SCAN+rVV10, which would make the slab a stronger magnet. Its energy includes rev-vdW-DF2's change with spin less the clean slab's, of -0.03 eV. H* had the program's warning on its electronic state: changed order, unconfirmed state. HF* has no spin in r²SCAN+rVV10, which would make the slab a stronger magnet. Its energy includes rev-vdW-DF2's change with spin less the clean slab's, of -0.01 eV. HF* had the program's warning on its electronic state: unconfirmed state. Si* has no spin in r²SCAN+rVV10, which would make the slab a stronger magnet. Its energy includes rev-vdW-DF2's change with spin less the clean slab's, of -0.01 eV. Si* had the program's warning on its electronic state: unconfirmed state.", "rev-vdW-DF2": 2.15, "r²SCAN+rVV10": 2.27, "optB88-vdW": 2.19, "RPBE": 2.12}, {"member": "W(110)", "rev-vdW-DF2": 1.92, "r²SCAN+rVV10": 2.12, "optB88-vdW": 1.94, "RPBE": 1.97}, {"member": "ZrSi₂(021)", "rev-vdW-DF2": 1.63, "r²SCAN+rVV10": 1.78, "optB88-vdW": 1.59, "RPBE": 1.64}, {"member": "hexagonal MoSi₂(10-11)", "rev-vdW-DF2": 1.53, "r²SCAN+rVV10": 1.7, "optB88-vdW": 1.56, "RPBE": 1.34}, {"member": "tetragonal MoSi₂(110)", "rev-vdW-DF2": 1.06, "r²SCAN+rVV10": 1.08, "optB88-vdW": 1.09, "RPBE": 1.04}, {"member": "tetragonal MoSi₂(112)", "note": "SiF* moves distant atoms of the slab by up to 0.43 Å, so its energy may include a change of the face itself.", "rev-vdW-DF2": 1.35, "r²SCAN+rVV10": 1.6, "optB88-vdW": 1.41, "RPBE": 1.27}, {"member": "tetragonal WSi₂(112)", "note": "SiF* moves distant atoms of the slab by up to 0.41 Å, so its energy may include a change of the face itself.", "rev-vdW-DF2": 1.44, "r²SCAN+rVV10": 1.72, "optB88-vdW": 1.5, "RPBE": 1.35}, {"member": "δ-Ni₂Si(100)", "note": "Si* moves an atom of the slab by 0.76 Å, so it doesn't simply lie on the face as that was cut.", "rev-vdW-DF2": 1.29, "r²SCAN+rVV10": 1.34, "optB88-vdW": 1.3, "RPBE": 1.3}], "agreement": {"margin": 0.05, "all methods but RPBE": {"on_each_member's_sign": {"agree": 37, "disagree": 0}, "on_each_pair's_order": {"agree": 564, "disagree": 19, "too_close_to_tell": 83}}, "all methods": {"on_each_member's_sign": {"agree": 37, "disagree": 0}, "on_each_pair's_order": {"agree": 537, "disagree": 39, "too_close_to_tell": 90}}, "r²SCAN+rVV10 against rev-vdW-DF2": {"on_each_member's_sign": {"agree": 37, "disagree": 0}, "on_each_pair's_order": {"agree": 586, "disagree": 11, "too_close_to_tell": 69}, "mean_difference": 0.181, "mean_absolute_difference_as_percent_of_the_mean_size": 11.8, "mean_absolute_difference_in_changes_between_members_as_percent_of_their_mean_size": 24.6}, "optB88-vdW against rev-vdW-DF2": {"on_each_member's_sign": {"agree": 37, "disagree": 0}, "on_each_pair's_order": {"agree": 601, "disagree": 2, "too_close_to_tell": 63}, "mean_difference": 0.0127, "mean_absolute_difference_as_percent_of_the_mean_size": 2.7, "mean_absolute_difference_in_changes_between_members_as_percent_of_their_mean_size": 12.5}, "RPBE against rev-vdW-DF2": {"on_each_member's_sign": {"agree": 37, "disagree": 0}, "on_each_pair's_order": {"agree": 578, "disagree": 9, "too_close_to_tell": 79}, "mean_difference": -0.097, "mean_absolute_difference_as_percent_of_the_mean_size": 6.5, "mean_absolute_difference_in_changes_between_members_as_percent_of_their_mean_size": 20.2}}}, {"quantity": "the barrier, as the rise from the reactants to the highest of them, the top and the products, in eV", "methods_and_checks": ["Plane-wave PAW DFT. rev-vdW-DF2 made the structures and vibrations, from starts that learned potentials proposed, and r²SCAN+rVV10, optB88-vdW and RPBE are single points on those structures. optB88-vdW is close kin to rev-vdW-DF2, so their agreement shows little, and RPBE has no dispersion, so it binds large fragments too weakly. A star marks what is adsorbed. Each fragment is alone in its cell on a clean face, where a film that grows is crowded and rough. Energies are electronic, with no zero-point energy unless they say so. Against 15 barriers of small molecules on Ru, Rh, Ir and NiAl, derived from measurements (three are those of functionals that match molecular beams, one of them RPBE), the mean absolute error was 0.41 eV (46% of the mean size) in rev-vdW-DF2, 0.50 (55%) in r²SCAN+rVV10, 0.35 (39%) in optB88-vdW and 0.16 (18%) in RPBE. On average rev-vdW-DF2 put the 7 from the gas 0.56 eV (77%) too low, the 5 splittings on the surface 0.29 eV (31%) too low and the 3 recombinations 0.28 eV (22%) too high. In rev-vdW-DF2, 29 differences between them of over 0.2 eV (0.87 on average) were 58% off, and 86% had the right sign. So rev-vdW-DF2 missed our pass mark (0.2 eV and 25%, with differences under 50% off and 85% right in sign). RPBE met it. Trends between faces are barely tested. No measured case had a halogen, a precursor or a large ligand, or was on Mo or a silicide."], "members": [{"member": "C49-TiSi₂(021)", "rev-vdW-DF2": 2.22, "r²SCAN+rVV10": 2.45, "optB88-vdW": 2.18, "RPBE": 2.19}, {"member": "C54-TiSi₂(111)", "note": "Si* moves an atom of the slab by 0.77 Å, so it doesn't simply lie on the face as that was cut. ", "rev-vdW-DF2": 1.75, "r²SCAN+rVV10": 1.94, "optB88-vdW": 1.72, "RPBE": 1.63}, {"member": "C54-TiSi₂(131)", "note": "On the lowest proposed path DFT couldn't converge this step's saddle, so the barrier is only an estimate, which may be too high or too low.", "rev-vdW-DF2": 0.64, "r²SCAN+rVV10": 0.74, "optB88-vdW": 0.64, "RPBE": 0.81}, {"member": "CoSi(100)", "rev-vdW-DF2": 1.51, "r²SCAN+rVV10": 1.81, "optB88-vdW": 1.54, "RPBE": 1.54}, {"member": "CoSi₂(110)", "rev-vdW-DF2": 2.3, "r²SCAN+rVV10": 2.59, "optB88-vdW": 2.39, "RPBE": 2.31}, {"member": "CoSi₂(111)", "rev-vdW-DF2": 2.14, "r²SCAN+rVV10": 2.69, "optB88-vdW": 2.08, "RPBE": 2.32}, {"member": "CsCl-type RuSi(110)", "rev-vdW-DF2": 2.02, "r²SCAN+rVV10": 2.3, "optB88-vdW": 2.04, "RPBE": 2.09}, {"member": "Ir(100)", "rev-vdW-DF2": 2.26, "r²SCAN+rVV10": 2.51, "optB88-vdW": 2.3, "RPBE": 2.27}, {"member": "Ir(111)", "rev-vdW-DF2": 2.29, "r²SCAN+rVV10": 2.57, "optB88-vdW": 2.34, "RPBE": 2.31}, {"member": "Ir(211)", "rev-vdW-DF2": 2.15, "r²SCAN+rVV10": 2.47, "optB88-vdW": 2.18, "RPBE": 2.1}, {"member": "IrSi(011)", "rev-vdW-DF2": 1.75, "r²SCAN+rVV10": 2.05, "optB88-vdW": 1.72, "RPBE": 1.98}, {"member": "MnP-type RhSi(011)", "rev-vdW-DF2": 1.82, "r²SCAN+rVV10": 2.03, "optB88-vdW": 1.92, "RPBE": 1.89}, {"member": "Mo(110)", "rev-vdW-DF2": 2.54, "r²SCAN+rVV10": 2.79, "optB88-vdW": 2.6, "RPBE": 2.57}, {"member": "Mo₃Si(110)", "rev-vdW-DF2": 1.73, "r²SCAN+rVV10": 1.96, "optB88-vdW": 1.78, "RPBE": 1.75}, {"member": "Mo₅Si₃(110)", "rev-vdW-DF2": 2.47, "r²SCAN+rVV10": 2.73, "optB88-vdW": 2.53, "RPBE": 2.56}, {"member": "NbSi₂(10-12)", "rev-vdW-DF2": 2.25, "r²SCAN+rVV10": 2.44, "optB88-vdW": 2.3, "RPBE": 2.28}, {"member": "NiSi(010)", "rev-vdW-DF2": 2.26, "r²SCAN+rVV10": 2.54, "optB88-vdW": 2.35, "RPBE": 2.25}, {"member": "NiSi(111)", "rev-vdW-DF2": 2.16, "r²SCAN+rVV10": 2.41, "optB88-vdW": 2.26, "RPBE": 2.23}, {"member": "NiSi₂(111)", "rev-vdW-DF2": 1.75, "r²SCAN+rVV10": 2.06, "optB88-vdW": 1.8, "RPBE": 1.83}, {"member": "Pt(111)", "rev-vdW-DF2": 2.1, "r²SCAN+rVV10": 2.46, "optB88-vdW": 2.07, "RPBE": 2.13}, {"member": "PtSi(011)", "rev-vdW-DF2": 2.0, "r²SCAN+rVV10": 2.2, "optB88-vdW": 2.08, "RPBE": 1.98}, {"member": "Rh(100)", "rev-vdW-DF2": 2.14, "r²SCAN+rVV10": 2.36, "optB88-vdW": 2.19, "RPBE": 2.15}, {"member": "Rh(111)", "rev-vdW-DF2": 2.29, "r²SCAN+rVV10": 2.55, "optB88-vdW": 2.32, "RPBE": 2.31}, {"member": "Rh(211)", "rev-vdW-DF2": 1.89, "r²SCAN+rVV10": 2.13, "optB88-vdW": 1.94, "RPBE": 1.88}, {"member": "Ru(0001)", "rev-vdW-DF2": 2.38, "r²SCAN+rVV10": 2.61, "optB88-vdW": 2.41, "RPBE": 2.39}, {"member": "TaSi₂(10-12)", "rev-vdW-DF2": 2.12, "r²SCAN+rVV10": 2.33, "optB88-vdW": 2.18, "RPBE": 2.09}, {"member": "W(110)", "rev-vdW-DF2": 2.57, "r²SCAN+rVV10": 2.86, "optB88-vdW": 2.63, "RPBE": 2.63}, {"member": "ZrSi₂(021)", "rev-vdW-DF2": 2.35, "r²SCAN+rVV10": 2.56, "optB88-vdW": 2.42, "RPBE": 2.35}, {"member": "hexagonal MoSi₂(10-11)", "rev-vdW-DF2": 1.96, "r²SCAN+rVV10": 2.23, "optB88-vdW": 2.0, "RPBE": 2.0}, {"member": "tetragonal MoSi₂(110)", "rev-vdW-DF2": 2.0, "r²SCAN+rVV10": 2.24, "optB88-vdW": 2.07, "RPBE": 2.04}, {"member": "tetragonal MoSi₂(112)", "note": "SiF* moves distant atoms of the slab by up to 0.43 Å, so its energy may include a change of the face itself.", "rev-vdW-DF2": 1.99, "r²SCAN+rVV10": 2.33, "optB88-vdW": 1.96, "RPBE": 2.0}, {"member": "tetragonal WSi₂(112)", "note": "SiF* moves distant atoms of the slab by up to 0.41 Å, so its energy may include a change of the face itself.", "rev-vdW-DF2": 1.95, "r²SCAN+rVV10": 2.41, "optB88-vdW": 1.98, "RPBE": 1.97}, {"member": "δ-Ni₂Si(100)", "note": "Si* moves an atom of the slab by 0.76 Å, so it doesn't simply lie on the face as that was cut.", "rev-vdW-DF2": 1.77, "r²SCAN+rVV10": 1.83, "optB88-vdW": 1.83, "RPBE": 2.05}], "agreement": {"margin": 0.05, "all methods but RPBE": {"on_each_member's_sign": {"agree": 33, "disagree": 0}, "on_each_pair's_order": {"agree": 417, "disagree": 26, "too_close_to_tell": 85}}, "all methods": {"on_each_member's_sign": {"agree": 33, "disagree": 0}, "on_each_pair's_order": {"agree": 398, "disagree": 35, "too_close_to_tell": 95}}, "r²SCAN+rVV10 against rev-vdW-DF2": {"on_each_member's_sign": {"agree": 33, "disagree": 0}, "on_each_pair's_order": {"agree": 431, "disagree": 11, "too_close_to_tell": 86}, "mean_difference": 0.262, "mean_absolute_difference_as_percent_of_the_mean_size": 12.8, "mean_absolute_difference_in_changes_between_members_as_percent_of_their_mean_size": 24.4}, "optB88-vdW against rev-vdW-DF2": {"on_each_member's_sign": {"agree": 33, "disagree": 0}, "on_each_pair's_order": {"agree": 451, "disagree": 1, "too_close_to_tell": 76}, "mean_difference": 0.0373, "mean_absolute_difference_as_percent_of_the_mean_size": 2.5, "mean_absolute_difference_in_changes_between_members_as_percent_of_their_mean_size": 12.7}, "RPBE against rev-vdW-DF2": {"on_each_member's_sign": {"agree": 33, "disagree": 0}, "on_each_pair's_order": {"agree": 432, "disagree": 7, "too_close_to_tell": 89}, "mean_difference": 0.0412, "mean_absolute_difference_as_percent_of_the_mean_size": 2.8, "mean_absolute_difference_in_changes_between_members_as_percent_of_their_mean_size": 21.8}}}]}